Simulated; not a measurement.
{"formula": "W2MoSe2S4", "space_group": "P3m1", "property": "relaxed structure and formation energy", "method": {"name": "r²SCAN+rVV10", "program": "our DFT code", "known_error": "On layered crystals in our tests, it missed measured formation enthalpies by 0.08 eV per atom and volumes by 1.9% on average. Its competing phases and elements may have used any of our builds. Put on one zero, their energies agreed within 0.13 meV per atom in nine of ten, but about one magnetic run in fifty ended in another state."}, "notes": ["A learned potential took the relaxation's first steps, and DFT finished it. No distortion of lower symmetry was looked for, except any that an order of spins or orbitals brings, so the crystal may be unstable against one.", "The values with spin–orbit coupling rest on a further run, with no atom moved. All the others leave it out. In our tests on six compounds, our DFT code and VASP differed by 0.01 eV per atom on average in the coupling's effect on the formation energy.", "The hull is built from a list of measured and predicted phases of these elements, in the same method. Most of those were relaxed by a learned potential and then loosely by DFT, which in a few left the potential's cell as it was.", "In our tests the cohesive energies of 22 transition metals missed by 0.4 eV per atom on average, and a compound carries its elements' errors in proportion.", "A label such as W1 counts that element's sites, in the structure's order.", "The formation energy is relative to bcc W, bcc Mo, trigonal Se and orthorhombic S₈."], "caution": "Some of these results are doubtful; see the notes after them.", "values": {"formation_energy_eV_per_atom": -0.842, "energy_above_hull_meV_per_atom": 20, "cohesive_energy_eV_per_atom": 5.34, "band_gap_eV": 1.08, "gap_is_direct": false, "least_direct_gap_eV": 1.27, "density_g_per_cm3": 7.1, "volume_Å3_per_atom": 19.49, "magnetic_order": "none", "formation_energy_with_spin_orbit_eV_per_atom": -0.825, "band_gap_with_spin_orbit_eV": 1.04, "least_direct_gap_with_spin_orbit_eV": 1.15, "dimensions_of_bonding": 2, "is_polar": true, "nearest_neighbours_Å": {"W–S": 2.42, "Mo–Se": 2.51}, "neighbours": {"W1 and W2": "6 S at 2.42 Å and 6 W at 3.21 Å [WS₆ trigonal prism]", "Mo": "6 Se at 2.51 Å and 6 Mo at 3.21 Å [MoSe₆ trigonal prism]", "Se1 and Se2": "3 Mo at 2.51 Å", "S1, S2, S3 and S4": "3 W at 2.42 Å"}, "lowest_mixture_of_other_formulas": [{"formula": "WS2", "space_group": "P6_3/mmc", "share_of_atoms": 0.667, "formation_energy_eV_per_atom": -0.916, "structure_is_from": "the Materials Project"}, {"formula": "MoSe2", "space_group": "R3m", "share_of_atoms": 0.333, "formation_energy_eV_per_atom": -0.754, "structure_is_from": "the Materials Project"}], "energy_above_that_mixture_meV_per_atom": 20}, "structure": {"cell": {"a": 3.21, "c": 19.653}, "sites": [["W", "1a", 0, 0, 0], ["W", "1b", "1/3", "2/3", 0.3163], ["Mo", "1a", 0, 0, 0.6433], ["Se", "1b", "1/3", "2/3", 0.5572], ["Se", "1b", "1/3", "2/3", 0.7293], ["S", "1a", 0, 0, 0.2375], ["S", "1a", 0, 0, 0.3951], ["S", "1b", "1/3", "2/3", 0.0788], ["S", "1b", "1/3", "2/3", 0.9212]], "relaxed_in": "r²SCAN+rVV10", "before_relaxation": {"source": "a calculated one from the Alexandria database", "space_group": "P3m1", "cell": {"a": 3.231, "c": 21.773}, "sites": [["W", "1a", 0, 0, 0], ["W", "1b", "1/3", "2/3", 0.321], ["Mo", "1a", 0, 0, 0.6487], ["Se", "1b", "1/3", "2/3", 0.5703], ["Se", "1b", "1/3", "2/3", 0.7272], ["S", "1a", 0, 0, 0.2494], ["S", "1a", 0, 0, 0.3926], ["S", "1b", "1/3", "2/3", 0.0716], ["S", "1b", "1/3", "2/3", 0.9284]]}}, "notes_on_the_results": {"notes": ["In a separate calculation of its elastic constants at 0 K, a strain lowered the structure's energy, so it came out mechanically unstable. These values are for it undistorted.", "Through its 6 S, each W shares edges with 6 W. Through its 6 Se, Mo shares edges with 6 Mo.", "The strongest bonds, judged by their lengths, form layers, and the shortest contact between those is S–S at 3.63 Å.", "Another structure of this formula, one from the Materials Project in space group P-6m2, lies 15 meV per atom above the crystal.", "No moments survive from a start with parallel spins.", "The band gap is indirect, from A to K. The least direct gap lies at H.", "At its size, the gap in r²SCAN+rVV10 is typically 20 to 40% too narrow, by our tests, and can be under half the real one."]}, "run_times": {"relaxation_and_ground_state": ["The learned potential PET-MAD, first guess at the structure, which DFT may not use (9 atoms): 14 s on 4 vCPUs (Intel Xeon).", "Our DFT code, r²SCAN+rVV10 single point, 2 runs (9 atoms): 6 s (36 k-points) and 15 s (98 k-points, spin-polarised) on 4 vCPUs (AMD EPYC).", "Our DFT code, r²SCAN+rVV10 relaxation (9 atoms, 98 k-points, 6 steps): 17 s on 4 vCPUs (AMD EPYC).", "Our DFT code, r²SCAN+rVV10 relaxation (9 atoms, 288 k-points, 2 steps): 8 s on 16 vCPUs (AMD EPYC).", "Our DFT code, r²SCAN+rVV10 single point with band energies, 2 runs (9 atoms, 98 k-points): 11 s (bands at 15 k-points) and 17 s (bands at 72 k-points) on 4 vCPUs (AMD EPYC).", "Our DFT code, r²SCAN+rVV10+SOC single point with band energies (9 atoms, 36 k-points, bands at 11 k-points): 8 s on 16 vCPUs (AMD EPYC).", "Together these used 9.6 vCPU-minutes."]}}